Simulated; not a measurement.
{"formula": "Ba2FeF6", "space_group": "Cmce", "property": "dielectric response", "method": {"name": "r²SCAN+U (U = 2.5 eV on Fe) finite displacements for the vibrations and the Born charges, by forces and Berry phases, and HSE06 perturbation theory for the electronic permittivity, at 0 K, in its magnetic order", "program": "dft", "known_error": "In our tests of this method on magnetic insulators in which HSE06 gave a value, most of them with a U, the electronic permittivity was typically 5% from the measured one (12 crystals, whose mean errors reached 10%), and the static one typically 7% (15, many measured at room temperature, whose mean errors reached 21%)."}, "notes": ["Perturbation theory here doesn't take r²SCAN with spin, so the electronic permittivity is HSE06's, on the same structure.", "The indices and the reflectance, at normal incidence, hold well below the gap and above the vibrations, and the polarisability is by Clausius and Mossotti's relation. A single permittivity is a mean over directions, and the single index and the reflectance follow from the mean electronic permittivity. The principal indices are listed lowest first, and the birefringence is their spread.", "Tensors have x along a and y in the plane of a and b, and a Born tensor is that of the atom at its site's listed position, with a row for each direction of the field. An element's sites are numbered in the structure's order.", "The listed frequencies are harmonic, at Γ and transverse, with each degenerate set given once. Stability away from Γ wasn't calculated.", "The remaining notes are on the crystal's structure and ground state.", "In our tests on five chlorides and bromides, the gap in r²SCAN with a U was up to 1.5 eV too narrow. We have tested no fluoride, whose gap may be several eV too narrow.", "r²SCAN+U can choose the wrong magnetic order, or give one to a crystal that really has none."], "caution": "The crystal's structure or ground state is in some doubt; see the notes after the results.", "values": {"static_permittivity": 8.58, "electronic_permittivity": 2.23, "ionic_permittivity": 6.35, "refractive_index": 1.49, "principal_refractive_indices": [1.488, 1.495, 1.496], "birefringence": 0.008, "reflectance_below_the_gap": 0.039, "electronic_polarisability_Å3_per_formula_unit": 11.3, "static_permittivity_tensor": [[7.05, 0, 0], [0, 9.29, 0], [0, 0, 9.41]], "electronic_permittivity_tensor": [[2.21, 0, 0], [0, 2.24, 0], [0, 0, 2.24]], "born_charges_e": [{"site": "Ba", "mean": 2.6, "tensor": [[2.52, 0, 0], [0, 2.65, 0.03], [0, 0, 2.65]]}, {"site": "Fe", "mean": 2.15, "tensor": [[2.61, 0, 0], [0, 1.92, -0.65], [0, -0.65, 1.93]]}, {"site": "F1", "mean": -1.29, "tensor": [[-1.3, 0, 0.03], [0, -1.29, 0], [0.03, 0, -1.29]]}, {"site": "F2", "mean": -1.19, "tensor": [[-1.26, -0.29, 0.29], [-0.26, -1.16, 0.04], [0.27, 0.04, -1.16]]}], "infrared_active_frequencies_cm-1": [57, 60, 101, 106, 113, 136, 138, 159, 175, 182, 183, 192, 207, 213, 222, 238, 240, 277, 444, 444, 478], "permittivity_that_each_adds": [1.01, 1.07, 0.19, 0.09, 0.0, 1.04, 0.01, 0.01, 0.02, 0.04, 0.69, 0.81, 0.0, 0.16, 0.34, 0.14, 0.08, 0.39, 0.08, 0.08, 0.11], "other_optical_frequencies_cm-1": [37, 42, 79, 80, 83, 87, 111, 112, 140, 144, 166, 179, 194, 194, 203, 205, 208, 212, 213, 215, 225, 248, 251, 301, 303, 315, 316, 441, 455, 459], "highest_polar_longitudinal_frequency_cm-1": 528}, "structure": {"cell": {"a": 17.39, "b": 6.111, "c": 6.108}, "sites": [["Ba", "8d", 0.3395, 0, 0], ["Fe", "4a", 0, 0, 0], ["F", "8e", 0.25, 0.2454, 0.25], ["F", "16g", 0.0793, 0.1616, 0.838]], "relaxed_in": "r²SCAN+U (U = 2.5 eV on Fe)", "starting_structure": "a calculated one from the Open Quantum Materials Database"}, "ground_state": {"method": "r²SCAN+U", "program": "dft", "energy_above_hull_meV_per_atom": 49, "magnetic_order": "ferromagnetic", "kind_of_order_is_decided_in_this_method": false}, "notes_on_the_results": {"notes": ["Of the 6.35 that the ions add to the mean permittivity, 1.07 comes from the vibration at 60 cm⁻¹ (kinetic energy 52% F and 43% Fe), 1.04 from that at 136 cm⁻¹ (64% F and 28% Ba) and 1.01 from that at 57 cm⁻¹ (46% F, 42% Fe and 11% Ba). The polar vibrations' mean frequency, weighted by what each adds and taken over inverse squares, is 92 cm⁻¹.", "The lowest optical vibration's kinetic energy is 94% F, and the highest one's 65% F and 35% Fe.", "The structure's symmetry forbids piezoelectricity.", "For comparison, the crystal was relaxed again and calculated wholly in PBEsol, with a U of 3.5 eV on Fe. Its volume there is 2.1% smaller. Its gap on the k-mesh is then 3.44 eV. That gives a mean electronic permittivity of 2.45 and a static one of 9.73, with the lowest vibration at 37 cm⁻¹. That relaxation, and any run in PBEsol with phonons or Berry phases, count in this record's times, but not in its values.", "The remaining notes are on the crystal's structure and ground state.", "The magnetic order is undecided, since the lowest states are too close to rank with confidence."]}, "run_times": {"this_property": ["r²SCAN+U finite-difference Γ-point phonons with their ground state (18 atoms, 36 k-points, spin-polarised): 3.4 min on 16 vCPUs (Intel Xeon).", "r²SCAN+U single point with Berry-phase polarisation (18 atoms, 4×4×4 k-mesh, spin-polarised): 22 s on 4 vCPUs (Intel Xeon).", "r²SCAN+U single point with Berry-phase polarisation, 14 runs (18 atoms, 4×4×4 k-mesh, spin-polarised): 15 to 47 s each on 16 vCPUs, summing to 7.0 min.", "HSE06 single point (18 atoms, 15 k-points, spin-polarised): 99 s on 16 vCPUs (Intel Xeon).", "HSE06 DFPT permittivity and Born charges with their ground state (18 atoms, 15 k-points, further k-points of its own for the field's response, spin-polarised): 3.5 min on 32 vCPUs (Intel Xeon).", "PBEsol+U single point, 4 runs (18 atoms, spin-polarised): from 10 s (3×3×3 k-mesh, light settings) to 19 s (36 k-points) on 4 vCPUs (Intel Xeon), summing to 62 s.", "PBEsol+U single point (18 atoms, 144 k-points, spin-polarised): 19 s on 16 vCPUs (Intel Xeon).", "PBEsol+U search for the lowest filling of the orbitals, 2 runs (18 atoms, 15 k-points, spin-polarised, light settings): 11 to 35 s each on 4 vCPUs (Intel Xeon).", "PBEsol+U relaxation (18 atoms, 36 k-points, spin-polarised, 5 steps): 18 s on 16 vCPUs (Intel Xeon).", "PBEsol+U single point with band energies, 2 runs (18 atoms, 144 k-points, spin-polarised): 30 s (bands at 38 k-points) and 55 s (bands at 64 k-points) on 16 vCPUs (Intel Xeon).", "PBEsol+U DFPT Γ-point phonons, permittivity and Born charges with their ground state (18 atoms, 36 k-points, spin-polarised): 8.7 min on 16 vCPUs (Intel Xeon).", "Together these used 8.1 vCPU-hours."]}}